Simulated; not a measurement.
{"formula": "Cr3VTe8", "space_group": "P-1", "property": "Bader charges", "method": {"name": "r²SCAN+rVV10, with Bader's analysis of the density", "program": "our DFT code", "known_error": "In our tests on over 100 crystals, our DFT code's and VASP's mean charges of an element differed by 0.01 e in the median, and by about 0.3 e at most, in perchlorates, where our DFT code's match a calculation with all the electrons."}, "notes": ["Sites are numbered by element in the order of the structure's list, and are given only where an element's atoms differ by 0.05 e or more.", "A Bader charge is not an oxidation state: in a salt it's usually smaller, and in an alloy it also counts how the atoms share the space.", "Our own script averages the atoms' charges, and gives any maximum of the density on a bond between two like atoms of a non-metal or metalloid to those atoms.", "Electrons between the atoms, as in an electride, count as an atom's unless the density has a maximum there.", "The values leave out spin–orbit coupling.", "The remaining notes are on the crystal's structure and ground state.", "r²SCAN+rVV10 can give a metal moments that are too large, or that the real one lacks, and can choose the wrong order."], "values": {"mean_charges_e": {"Cr": 0.93, "V": 1.15, "Te": -0.49}, "charges_of_unlike_sites_e": {"Te1": -0.49, "Te2": -0.46, "Te3": -0.5, "Te4": -0.53, "Te5": -0.52, "Te6": -0.5, "Te7": -0.49, "Te8": -0.46}, "mean_basin_volumes_Å3": {"Cr": 11.8, "V": 11.3, "Te": 34.1}}, "structure": {"cell": {"a": 7.478, "b": 7.49, "c": 13.726, "alpha": 74.73, "beta": 75.2, "gamma": 60.6}, "sites": [["Cr", "2i", 0.2344, 0.2472, 0.2514], ["Cr", "2i", 0.254, 0.2673, 0.7496], ["Cr", "2i", 0.2609, 0.7444, 0.2491], ["V", "2i", 0.2391, 0.7235, 0.7502], ["Te", "2i", 0.1194, 0.6218, 0.129], ["Te", "2i", 0.12, 0.12, 0.6378], ["Te", "2i", 0.1209, 0.1182, 0.1236], ["Te", "2i", 0.1236, 0.6265, 0.6152], ["Te", "2i", 0.3775, 0.3749, 0.8828], ["Te", "2i", 0.3788, 0.8748, 0.3748], ["Te", "2i", 0.3819, 0.3696, 0.3692], ["Te", "2i", 0.3827, 0.8805, 0.8603]], "relaxed_in": "r²SCAN+rVV10", "starting_structure": "a calculated one from the Alexandria database"}, "ground_state": {"method": "r²SCAN+rVV10", "program": "our DFT code", "energy_above_hull_meV_per_atom": 56, "magnetic_order": "ferromagnetic"}, "notes_on_the_results": {"notes": ["The remaining notes are on the crystal's structure and ground state.", "The crystal's relaxation began in space group C2/m with 12 atoms in the primitive cell, and didn't keep that symmetry."]}, "run_times": {"this_property": ["Our DFT code, r²SCAN+rVV10 single point with Bader charges (48 atoms, 96 k-points, spin-polarised): 18 min on 32 vCPUs (AMD EPYC)."]}}